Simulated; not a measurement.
{"formula": "Y3ScO6", "space_group": "Ia-3", "property": "core-level binding energy in X-ray photoemission", "of": {"line": "Sc 2p3/2"}, "method": {"name": "HSE06 without the valence electrons' spin–orbit coupling, with a core electron taken out of one atom in a supercell of 40 atoms, and the valence electrons relaxed (ΔSCF)", "program": "dft", "known_error": "In our tests without moments, this calculation in HSE06 missed 25 measured lines of B to Ti by 0.45 eV on average, mostly on the low side."}, "notes": ["The hole leaves the supercell charged. The DFT code adds 0.65 eV for its periodic images, with the electrons' permittivity of 3.9 that it gives in r²SCAN.", "Counted from the valence band's top, an energy tells as much of that top as of the atom's charge, and a spectrum that is counted from the Fermi level would lie higher.", "The energies are the calculation's own, with no measured line to set their scale. In the supercell, the DFT code's search for a lower state of the electrons was off. Satellites, vibrations and surfaces are left out.", "The remaining notes are on the crystal's structure and ground state.", "The gap in r²SCAN is typically 20 to 30% too narrow, by our tests."], "caution": "The crystal's structure or ground state is in some doubt; see the notes after the results.", "structure": {"cell": {"a": 10.421}, "sites": [["Y", "24d", 0.2856, 0, 0.25], ["Sc", "8a", 0, 0, 0], ["O", "48e", 0.0921, 0.1357, 0.6277]], "relaxed_in": "r²SCAN", "starting_structure": "an ordered model of a disordered alloy, made by putting other elements into a structure from the Materials Project or the Crystallography Open Database and relaxing it with the learned potential PET-OMat"}, "values": {"binding_energy_from_the_valence_band_top_eV": 398.06, "counted_from": "the valence band's top"}, "ground_state": {"method": "r²SCAN", "program": "dft", "energy_above_hull_meV_per_atom": 29, "magnetic_order": "none"}, "notes_on_the_results": {"notes": ["The same calculation in plain r²SCAN gives 401.02 eV. Part of that difference is the core's own, and alike in all of the element's crystals.", "The remaining notes are on the crystal's structure and ground state.", "The crystal lies 29 meV per atom above another structure of this formula, one built by analogy with a form of Ho₃ScO₆, in space group R-3."]}, "run_times": {"this_property": ["HSE06 single point (40 atoms, 2×2×2 k-mesh): 23 s on 16 vCPUs (AMD EPYC).", "r²SCAN DFPT permittivity and Born charges with their ground state (40 atoms, 3×3×3 k-mesh, further k-points of its own for the field's response): 36 s on 16 vCPUs (AMD EPYC).", "pydefect, image-charge correction: 2 s on 4 vCPUs (AMD EPYC).", "HSE06 ΔSCF core-level binding energy from a ground state and a spin-polarised core-hole run (40 atoms, 2×2×2 k-mesh): 4.6 min on 16 vCPUs (AMD EPYC).", "r²SCAN single point (40 atoms, 2×2×2 k-mesh): 13 s on 4 vCPUs (AMD EPYC).", "r²SCAN ΔSCF core-level binding energy from a ground state and a spin-polarised core-hole run (40 atoms, 2×2×2 k-mesh): 20 s on 16 vCPUs (AMD EPYC).", "Together these used 95 vCPU-minutes."]}}